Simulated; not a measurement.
{"formula": "MoRh5Ga4", "space_group": "P4/mmm", "property": "orbital make-up of the electronic states", "method": {"name": "r²SCAN, with Löwdin's projections of the states", "program": "our DFT code", "known_error": "In our tests on 61 crystals, our DFT code and VASP agreed within 0.05 eV on a centre and 1 point on a share nine times in ten, but another choice of orbitals often changes a share by 10 to 60% of itself, and typically moves a centre by 0.1 eV, or by 0.3 for an early metal's d and 0.7 for a metal's p."}, "notes": ["Our DFT code projects the states on free atoms' orbitals, made orthogonal by Löwdin's method, and our own script averages over energy, so counts and shares are approximate.", "A shell's centre is the mean energy of the middle 80% of its filled states, over all its element's atoms, and its marks are the means around their 10% and 90% points. Its count includes its share of the bonds, so a formally empty shell has one too.", "Energies are from the Fermi level, and states are counted down to −12 eV, or −17 for Mo 4d, Ga 4s and Ga 4p. A shell may have gaps between its marks, so its centre is a mean and needn't be a level. Weight in a distant band can pull a mark far out, and the centre too.", "Densities of states are of both spins, and are converged to about 5%, except beside narrow peaks and in dips. Those at the Fermi level are averaged over about 0.1 eV, so beside a steep edge they take in its tail.", "The rest of the states lies in shells that aren't named, such as most elements' outer s, or in no orbital, as between the atoms. Most metals' empty p shells aren't projected on, so their neighbours' counts and shares take in part of that weight."], "values": {"filled_shells": {"Mo 4d": {"electrons_per_atom": 5.1, "centre_eV": -2.82, "lower_mark_eV": -5.1, "upper_mark_eV": -0.6}, "Rh 4d": {"electrons_per_atom": 8.4, "centre_eV": -3.13, "lower_mark_eV": -5.5, "upper_mark_eV": -1.4}, "Ga 4s": {"electrons_per_atom": 1.0, "centre_eV": -8.17, "lower_mark_eV": -10.4, "upper_mark_eV": -4.4}, "Ga 4p": {"electrons_per_atom": 2.1, "centre_eV": -4.78, "lower_mark_eV": -8.8, "upper_mark_eV": -1.6}}, "states_at_the_fermi_level_per_eV_per_atom": 0.43, "mean_states_per_eV_per_atom_in_ranges_from_the_fermi_level": {"−1.5 to 0 eV": 0.49, "−0.3 to 0 eV": 0.38, "0 to 0.3 eV": 0.47, "0 to 1.5 eV": 0.57}, "shares_at_the_fermi_level_percent": {"Rh 4d": 58, "Mo 4d": 20, "Ga 4p": 13, "Ga 4s": 4, "the rest": 5}, "states_at_the_fermi_level_per_eV_per_atom_of_its_element": {"Mo 4d": 0.85, "Rh 4d": 0.5, "Ga 4s": 0.043, "Ga 4p": 0.14}}, "structure": {"cell": {"a": 2.893, "c": 16.377}, "sites": [["Mo", "1a", 0, 0, 0], ["Rh", "1d", 0.5, 0.5, 0.5], ["Rh", "2h", 0.5, 0.5, 0.1124], ["Rh", "2h", 0.5, 0.5, 0.3063], ["Ga", "2g", 0, 0, 0.2086], ["Ga", "2g", 0, 0, 0.4031]], "relaxed_in": "r²SCAN", "starting_structure": "a calculated one from the Alexandria database"}, "ground_state": {"method": "r²SCAN", "program": "our DFT code", "energy_above_hull_meV_per_atom": 20, "magnetic_order": "none"}, "notes_on_the_results": {"notes": ["Within 1.5 eV of the Fermi level the density of states, per eV and atom and averaged over about 0.1 eV, is highest (1.03) at the lower end of that range. Within 1.5 eV of the Fermi level it is lowest (0.27) at −0.40 eV."]}, "run_times": {"this_property": ["Our DFT code, r²SCAN single point with density of states (10 atoms, 432 k-points, 2,116-point k-mesh for the density of states): 20 s on 16 vCPUs (AMD EPYC)."]}}